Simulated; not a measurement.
{"formula": "K2YPuO4", "space_group": "P2/m", "property": "effective masses", "method": {"name": "r²SCAN without spin–orbit coupling or phonons, as the bare bands' conductivity masses, averaged over each edge's carriers at 300 K", "program": "The DFT code and BoltzTraP2 26.3.1"}, "notes": ["A carrier's mass is the harmonic mean over directions.", "The distance to the next band is the least at one k-point, among the states within 0.1 eV of the edge.", "The moments are held in their order, which a real crystal may have lost at 300 K. Another order, even of nearly the same energy, can halve or double a heavy mass.", "Values are capped at 50 mₑ. A heavier mass is only rough, and the interpolation's noise can make it far too light.", "The magnetic cell is 4 times as large as the crystal's primitive cell. That folds the bands, so the next band can be the same one, brought from another wavevector.", "In reality an actinide's 5f bands are much changed by spin–orbit coupling and by correlation, which are left out, so the figures for any edge that is made of them are only a rough guide.", "The remaining notes are on the crystal's structure and ground state.", "A partly filled 5f shell has several states in r²SCAN, and a calculation can end in one that is up to 0.1 eV per atom above the lowest, with another gap and another ranking of the magnetic orders.", "r²SCAN puts the filled 5f levels of plutonium too high and the empty ones too low, so the real gap may be much wider than r²SCAN's, as it was by 1.5 to 2 eV in our tests of three dioxides.", "With spin–orbit coupling a gap in r²SCAN is usually too narrow, so it needn't be nearer the real one than the gap without.", "r²SCAN can choose the wrong magnetic order, or give one to a crystal that really has none."], "caution": "Some of these results are doubtful; see the notes after them.", "structure": {"cell": {"a": 6.14, "b": 3.509, "c": 6.527, "beta": 108.29}, "sites": [["K", "1a", 0, 0, 0], ["K", "1e", 0.5, 0.5, 0], ["Y", "1f", 0, 0.5, 0.5], ["Pu", "1g", 0.5, 0, 0.5], ["O", "2m", 0.2221, 0, 0.6877], ["O", "2n", 0.2612, 0.5, 0.3107]], "relaxed_in": "r²SCAN", "starting_structure": "a calculated one from the Alexandria database"}, "values": {"electron_mass_mₑ": 14, "electron_masses_by_direction_mₑ": {"along b": 8.6, "along a": 12, "normal to the ab plane": "over 50"}, "electron_density_of_states_mass_mₑ": 9.5, "effective_density_of_conduction_states_at_300_K_per_cm3": 7.3e+20, "distance_to_the_next_conduction_band_of_its_spin_eV": 0.14, "hole_mass_mₑ": "over 50", "hole_masses_by_direction_mₑ": {"along b": 47, "at 15° from [10−1]": 48, "at 12° from [101]": "over 50"}, "hole_density_of_states_mass_mₑ": 15, "effective_density_of_valence_states_at_300_K_per_cm3": 1.5e+21, "distance_to_the_next_valence_band_of_its_spin_eV": 0.03}, "ground_state": {"method": "r²SCAN", "program": "dft", "energy_above_hull_meV_per_atom": 5, "magnetic_order": "antiferromagnetic"}, "notes_on_the_results": {"notes": ["Electrons: 8.57 mₑ along b, 11.6 along a and 110 normal to the ab plane, with a harmonic mean of 14.1. Their density-of-states mass, with all bands and valleys, is 9.48 mₑ. At the edge's own wavevector, the next band of its spin lies 0.25 eV higher. Among the states within 0.1 eV of the edge, that vertical distance falls to about 0.14 eV.", "Holes: 47.2 mₑ along b, 48.4 at 15° from [10−1] and 100 at 12° from [101], with a harmonic mean of 58. Their density-of-states mass, with all bands and valleys, is 15.0 mₑ. At the edge's own wavevector, the next band of its spin lies 0.12 eV lower. Among the states within 0.1 eV of the edge, that vertical distance falls to about 0.03 eV.", "HSE06 puts a band edge in another valley, so the masses may differ from these.", "The gap of these bands, 0.96 eV, is well under HSE06's, 2.66, so their edges may be other states than the real ones, or have other shapes.", "The remaining notes are on the crystal's structure and ground state.", "The ground state's moments on plutonium are the spins alone, without the orbital moments that spin–orbit coupling brings. The real moments on plutonium, and their order, may be quite different, or they may vanish.", "The ground state's band edges weren't searched for again with spin–orbit coupling, so its gap with that may be too wide."], "on_the_method": {"known_error": "We have no test on magnets or on bands as narrow as its electrons' and holes', whose masses depend strongly on the functional, and whose real carriers often hop as small polarons."}}, "run_times": {"this_property": ["r²SCAN single point with band energies, 5 runs (32 atoms, 80 k-points, spin-polarised): from 2.9 min (bands at 36 k-points) to 8.9 min (bands at 320 k-points) on 16 vCPUs (Intel Xeon), summing to 33 min.", "BoltzTraP2, band interpolation and Boltzmann transport (32 atoms, 24 bands, 180 irreducible k-points): 10 s on 4 vCPUs (AMD EPYC).", "Together these used 8.8 vCPU-hours."]}}